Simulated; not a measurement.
{"formula": "Ti3CS", "space_group": "Cmcm", "property": "Bader charges", "method": {"name": "r²SCAN, with Bader's analysis of the density", "program": "our DFT code", "known_error": "In our tests on over 100 crystals, our DFT code's and VASP's mean charges of an element differed by 0.01 e in the median, and by about 0.3 e at most, in perchlorates, where our DFT code's match a calculation with all the electrons."}, "notes": ["Sites are numbered by element in the order of the structure's list, and are given only where an element's atoms differ by 0.05 e or more.", "A Bader charge is not an oxidation state: in a salt it's usually smaller, and in an alloy it also counts how the atoms share the space.", "Our own script averages the atoms' charges, and gives any maximum of the density on a bond between two like atoms of a non-metal or metalloid to those atoms.", "Electrons between the atoms, as in an electride, count as an atom's unless the density has a maximum there."], "structure": {"cell": {"a": 3.179, "b": 10.311, "c": 7.875}, "sites": [["Ti", "4c", 0, 0.0644, 0.25], ["Ti", "8f", 0, 0.3681, 0.06], ["C", "4a", 0, 0, 0], ["S", "4c", 0, 0.7414, 0.25]], "relaxed_in": "r²SCAN", "starting_structure": "a calculated one from the Alexandria database"}, "values": {"mean_charges_e": {"Ti": 1.28, "C": -2.14, "S": -1.69}, "charges_of_unlike_sites_e": {"Ti1": 1.4, "Ti2": 1.22}, "mean_basin_volumes_Å3": {"Ti": 10.5, "C": 13.4, "S": 19.5}}, "ground_state": {"method": "r²SCAN", "program": "our DFT code", "energy_above_hull_meV_per_atom": 0, "magnetic_order": "none"}, "run_times": {"this_property": ["Our DFT code, r²SCAN single point with Bader charges (10 atoms, 800 k-points): 27 s on 4 vCPUs (AMD EPYC)."]}}